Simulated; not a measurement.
{"formula": "LiBaScF6", "space_group": "P-31c", "property": "orbital make-up of the electronic states", "method": {"name": "r²SCAN, with Löwdin's projections of the states", "program": "our DFT code", "known_error": "In our tests on 61 crystals, our DFT code and VASP agreed within 0.05 eV on a centre and 1 point on a share nine times in ten, but another choice of orbitals often changes a share by 10 to 60% of itself, and typically moves a centre by 0.1 eV, or by 0.3 for an early metal's d and 0.7 for a metal's p."}, "notes": ["Our DFT code projects the states on free atoms' orbitals, made orthogonal by Löwdin's method, and our own script averages over energy, so counts and shares are approximate.", "A shell's centre is the mean energy of the middle 80% of its filled states, over all its element's atoms, and its marks are the means around their 10% and 90% points. Its count includes its share of the bonds, so a formally empty shell has one too.", "What a shell has below the lowest energy that is counted, as in the 2s bands of N, O and F, is left out, so its count can be short.", "Energies are from the valence-band top, and states are counted down to −12 eV, or −17 for Ba 5p. A shell may have gaps between its marks, so its centre is a mean and needn't be a level. Weight in a distant band can pull a mark far out, and the centre too.", "The shares of the highest filled and the lowest empty state are means over any states that are degenerate with them. Those within 0.3 eV can differ, since a flatter band nearby can outweigh that state.", "The rest of the states lies in shells that aren't named, such as most elements' outer s, or in no orbital, as between the atoms. Most metals' empty p shells aren't projected on, so their neighbours' counts and shares take in part of that weight.", "The empty d shell of Ba is projected on for the shares, and not for the counts.", "The d shells of Ba and Sc are wide enough to take in part of the neighbours' states, so their weight in the filled states can be too high.", "These states are calculated without spin–orbit coupling, which would split Ba 5p.", "The remaining notes are on the crystal's structure and ground state.", "The gap of a halide in r²SCAN is typically 25 to 35% too narrow, by our tests."], "structure": {"cell": {"a": 5.343, "c": 11.206}, "sites": [["Li", "2c", "1/3", "2/3", 0.25], ["Ba", "2b", 0, 0, 0], ["Sc", "2d", "2/3", "1/3", 0.25], ["F", "12i", 0.0032, 0.3801, 0.648]], "relaxed_in": "r²SCAN", "starting_structure": "a calculated one from the Alexandria database"}, "values": {"filled_shells": {"Ba 5p": {"electrons_per_atom": 5.9, "centre_eV": -8.1, "lower_mark_eV": -8.2, "upper_mark_eV": -6.9}, "Sc 3d": {"electrons_per_atom": 1.0, "centre_eV": -1.66, "lower_mark_eV": -2.0, "upper_mark_eV": -0.9}, "F 2p": {"electrons_per_atom": 5.7, "centre_eV": -0.96, "lower_mark_eV": -1.9, "upper_mark_eV": -0.2}}, "shares_within_0.3_eV_of_the_valence_band_top_percent": {"F 2p": 97, "the rest": 2}, "shares_within_0.3_eV_of_the_conduction_band_bottom_percent": {"Sc 3d": 89, "F 2p": 9, "Ba 5d": 1, "the rest": 2}, "shares_of_the_highest_filled_state_percent": {"F 2p": 94, "the rest": 6}, "shares_of_the_lowest_empty_state_percent": {"Sc 3d": 88, "F 2p": 8, "Ba 5d": 1, "the rest": 3}}, "ground_state": {"method": "r²SCAN", "program": "our DFT code", "energy_above_hull_meV_per_atom": 39, "magnetic_order": "none"}, "notes_on_the_results": {"notes": ["The highest energy at which Ba 5p holds most of the states is −8.02 eV, and the next band begins 5.85 eV above that."]}, "run_times": {"this_property": ["Our DFT code, r²SCAN single point with density of states, 2 runs (18 atoms, 108 k-points, 720-point k-mesh for the density of states): 14 to 17 s each on 16 vCPUs (Intel Xeon).", "Of these, the runs added for the analysis of the shells (methods run: r²SCAN) used 4.5 vCPU-minutes.", "Of these, the runs added for the analysis of the band edges (methods run: r²SCAN) used 3.7 vCPU-minutes.", "A calculation may also rest on runs that weren't added for it."]}}